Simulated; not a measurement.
{"formula": "Ti3Se4", "space_group": "C2/m", "property": "phonon spectrum", "method": {"name": "harmonic phonons by finite displacements in r²SCAN", "program": "Our DFT code for the forces and phonopy 4.13 for the interpolation, with our own scripts for the force constants and sums", "known_error": "In our tests of r²SCAN, 11 of 136 crystals with a measured structure had an imaginary mode, and in 7 crystals whose lowest mode was at 20i to 73i cm⁻¹, VASP's lay within 9 cm⁻¹ of it."}, "notes": ["The force constants are from frozen waves at 14 distinct wavevectors, on a superlattice that is at least 12 Å across.", "The electrons are smeared by 0.15 eV, which weakens any anomaly that comes from the Fermi surface.", "The zone's boundary is listed only where a wave doubles the cell.", "The k-points can move a metal's low modes far: in our tests a denser mesh raised one by half in one metal, and made a large imaginary one real in another.", "The spectrum is that of this magnetic state, and weak moments that the real metal lacks could hide an instability.", "The dispersion's lines are in the reciprocal axes of the conventional cell, and run from Γ up to the wave that doubles the primitive cell. A point with * is interpolated, which is least sure for the lowest branches, and can make a real mode imaginary.", "A negative frequency is an imaginary one.", "Wavevectors q are in the reciprocal axes of the conventional cell.", "The remaining notes are on the crystal's structure and ground state.", "A real form can lie above another if it is made at high pressure or temperature. DFT can also misrank two forms, as r²SCAN puts rutile above anatase, and hcp Co above bcc.", "Without a U, r²SCAN can turn an insulating sulfide or selenide with moments into a metal, as r²SCAN did GaV₄S₈ in our tests, though most such metals had no gap in HSE06 either.", "r²SCAN can give a metal moments that are too large, or that the real one lacks, and can choose the wrong order."], "caution": "Some of these results are doubtful; see the notes after them.", "structure": {"cell": {"a": 13.638, "b": 3.614, "c": 6.459, "beta": 117.57}, "sites": [["Ti", "2a", 0, 0, 0], ["Ti", "4i", 0.2523, 0, 0.2944], ["Se", "4i", 0.1133, 0, 0.4523], ["Se", "4i", 0.3656, 0, 0.0292]], "relaxed_in": "r²SCAN", "starting_structure": "a calculated one from the Materials Project"}, "values": {"has_imaginary_modes": true, "most_imaginary_frequency_cm-1": -109, "most_imaginary_at": "q = (0, 1/2, 1/2)", "highest_frequency_cm-1": 313, "optical_frequencies_at_gamma_cm-1": [97, 108, 121, 124, 143, 161, 163, 173, 192, 216, 216, 227, 228, 240, 252, 260, 274, 303], "frequencies_at_zone_boundary_cm-1": {"q = (1/2, 1/2, 1/2)": [-109, 92, 98, 115, 117, 126, 132, 141, 141, 158, 158, 186, 192, 204, 216, 224, 230, 231, 255, 265, 273], "q = (1/2, 1/2, 0)": [-108, 96, 104, 112, 117, 127, 135, 144, 146, 158, 161, 179, 188, 201, 214, 223, 228, 234, 254, 266, 266], "q = (1, 0, 1/2)": [54, 59, 86, 90, 97, 116, 118, 127, 155, 156, 167, 187, 218, 218, 230, 231, 237, 259, 263, 272, 293], "q = (1, 0, 0)": [66, 79, 88, 94, 96, 112, 116, 132, 155, 156, 158, 189, 209, 218, 235, 236, 237, 240, 268, 275, 313], "q = (0, 0, 1/2)": [68, 69, 73, 82, 108, 110, 119, 128, 162, 165, 173, 182, 205, 207, 230, 234, 237, 242, 270, 279, 297]}, "dispersion_cm-1": {"(ζ, 0, 0)": {"ζ = 0": [0, 0, 0, 97, 108, 121, 124, 143, 161, 163, 173, 192, 215, 216, 227, 228, 240, 252, 260, 274, 303], "ζ = 1/4*": [21, 22, 31, 96, 109, 121, 124, 139, 160, 164, 170, 190, 214, 219, 226, 229, 240, 249, 262, 274, 304], "ζ = 1/2": [41, 43, 60, 94, 111, 119, 120, 133, 159, 164, 165, 187, 212, 223, 226, 232, 239, 245, 265, 274, 307], "ζ = 3/4*": [58, 65, 84, 91, 106, 112, 117, 132, 157, 159, 160, 188, 210, 220, 232, 235, 238, 242, 267, 274, 311], "ζ = 1": [66, 79, 88, 94, 96, 112, 116, 132, 155, 156, 158, 189, 209, 218, 235, 236, 237, 240, 268, 275, 313]}, "(0, ζ, 0)": {"ζ = 0": [0, 0, 0, 97, 108, 121, 124, 143, 161, 163, 173, 192, 215, 216, 227, 228, 240, 252, 260, 274, 303], "ζ = 1/4*": [61, 74, 99, 110, 111, 128, 136, 148, 155, 161, 165, 169, 202, 204, 220, 228, 232, 250, 257, 262, 283], "ζ = 1/2": [-108, 92, 110, 110, 117, 127, 135, 142, 149, 159, 166, 178, 189, 196, 209, 226, 232, 233, 254, 265, 266], "ζ = 3/4*": [74, 87, 90, 104, 121, 122, 124, 132, 156, 161, 179, 180, 206, 211, 218, 221, 226, 241, 256, 264, 292], "ζ = 1": [66, 79, 88, 94, 96, 112, 116, 132, 155, 156, 158, 189, 209, 218, 235, 236, 237, 240, 268, 275, 313]}, "(0, 0, ζ)": {"ζ = 0": [0, 0, 0, 97, 108, 121, 124, 143, 161, 163, 173, 192, 215, 216, 227, 228, 240, 252, 260, 274, 303], "ζ = 1/8*": [19, 22, 36, 96, 108, 118, 121, 143, 161, 163, 175, 190, 214, 218, 224, 230, 240, 249, 263, 274, 302], "ζ = 1/4*": [37, 42, 68, 93, 102, 112, 121, 138, 161, 163, 177, 187, 210, 217, 224, 232, 239, 244, 267, 276, 300], "ζ = 3/8*": [55, 60, 84, 87, 98, 110, 120, 132, 162, 164, 176, 183, 206, 210, 228, 234, 238, 242, 269, 278, 298], "ζ = 1/2": [68, 69, 73, 82, 108, 110, 119, 128, 162, 165, 173, 182, 205, 207, 230, 234, 237, 242, 270, 279, 297]}}, "density_of_states": {"bin_width_cm-1": 20, "percent_of_modes": [0, 1, 2, 4, 8, 11, 11, 9, 9, 5, 10, 13, 6, 9, 2, 1], "percent_imaginary": 1.3}, "mean_frequency_cm-1": null, "zero_point_energy_meV_per_atom": null, "vibrational_entropy_J_per_K_mol_atoms": null, "isochoric_heat_capacity_J_per_K_mol_atoms": null}, "ground_state": {"method": "r²SCAN", "program": "our DFT code", "energy_above_hull_meV_per_atom": 10, "magnetic_order": "antiferromagnetic", "kind_of_order_is_decided_in_this_method": false}, "notes_on_the_results": {"notes": ["The imaginary modes weren't calculated again with more k-points, although too few can make one where the bands are steep.", "There are imaginary modes at 4 of the 14 wavevectors that were calculated. The lowest calculated mode is 109i cm⁻¹ at q = (0, 1/2, 1/2). It has 78% of its kinetic energy on Ti and 22% on Se. Ti moves furthest. So in r²SCAN the crystal would distort at 0 K, but that functional can invent such a mode in a magnetic metal. In our test it gave a stable ferromagnet (hcp Co) a mode of about 250i cm⁻¹ in two codes, where PBEsol has a real one at 266 cm⁻¹.", "The sums over the modes don't count as values, since they need every mode to be real. With every imaginary mode, which is 1.3% of all, taken as a real one of the same size, the sums over the zone give a mean frequency of 173 cm⁻¹, a zero-point energy of 32.2 meV per atom, and at 298 K an entropy of 32.3 and a heat capacity of 23.4 J/(K·mol of atoms).", "The forces are those of its calculated antiferromagnetic order at 0 K.", "The remaining notes are on the crystal's structure and ground state.", "The crystal lies 10 meV per atom above another structure of this formula, one from the Materials Project in space group P6_3/m.", "The magnetic order is undecided, since the lowest states are too close to rank with confidence."]}, "run_times": {"this_property": ["Our DFT code, r²SCAN single point, 41 runs (spin-polarised): from 2.1 min (14 atoms, 320 k-points) to 3.5 min (28 atoms, 160 k-points) on 16 vCPUs (AMD EPYC), summing to 1.9 h.", "Our DFT code, r²SCAN single point, 50 runs (spin-polarised): from 3.6 min (56 atoms, 80 k-points) to 20 min (28 atoms, 160 k-points) on 16 vCPUs, summing to 5.4 h.", "Our DFT code, r²SCAN single point, 44 runs (56 atoms, 80 k-points, spin-polarised): 5.9 to 14 min each on 32 vCPUs, summing to 6.5 h.", "phonopy, phonon spectrum and thermal properties from given force constants (7 atoms): 2 s on 4 vCPUs (AMD EPYC).", "phonopy, phonon density of states from given force constants (7 atoms): 2 s on 4 vCPUs (AMD EPYC).", "phonopy, phonon dispersion from given force constants (7 atoms): 2 s on 4 vCPUs (AMD EPYC).", "Together these used 326 vCPU-hours."]}}